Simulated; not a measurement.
{"formula": "C12H9NO3", "space_group": "P-1", "property": "refractive index and optical absorption", "method": {"name": "r²SCAN+rVV10 by independent particles, moved to HSE06's gap, without excitons, local fields, phonons or spin–orbit coupling", "program": "dft", "known_error": "In our tests on three crystals of molecules or rare-gas atoms the refractive index was 6 to 9% too high, partly because their relaxed cells are denser than the measured ones."}, "notes": ["Local fields, which are strong in a molecule or a molecular ion, would lower the index most along its bonds, and can halve the birefringence, though they hardly changed a carbonate's.", "The onsets rest on HSE06's gap, which is too narrow in such crystals, and leave out excitons, which lower a real edge and so take back much of that error, or reverse it. In our two tests, that gap lay 0.3 and 0.4 eV above the measured edge of absorption.", "Coordinates of k are in the reciprocal axes of the conventional cell."], "caution": "The crystal's structure or ground state is in some doubt; see the notes after the results.", "structure": {"cell": {"a": 4.787, "b": 9.549, "c": 11.061, "alpha": 87.31, "beta": 77.94, "gamma": 81.27}, "sites": [["C", "2i", 0.02, 0.1996, 0.1849], ["C", "2i", 0.031, 1.0106, 0.6854], ["C", "2i", 0.0744, 0.1196, 0.2892], ["C", "2i", 0.1462, 0.8504, 0.8872], ["C", "2i", 0.195, 0.0576, 0.7607], ["C", "2i", 0.2297, 0.173, 0.3675], ["C", "2i", 0.2578, 0.9772, 0.862], ["C", "2i", 0.2664, 0.5927, 0.3357], ["C", "2i", 0.3569, 0.2242, 0.435], ["C", "2i", 0.3855, 0.6611, 0.4226], ["C", "2i", 0.4924, 0.2833, 0.5106], ["C", "2i", 0.5071, 0.5179, 0.2344], ["H", "2i", -0.0146, 0.0733, 0.6057], ["H", "2i", 0.1069, 0.298, 0.1624], ["H", "2i", 0.126, 0.6711, 0.2914], ["H", "2i", 0.1333, 0.5146, 0.3829], ["H", "2i", 0.2795, 0.1569, 0.7394], ["H", "2i", 0.2907, 0.5247, 0.103], ["H", "2i", 0.3878, 0.0125, 0.9202], ["H", "2i", 0.3597, 0.5647, 0.7227], ["H", "2i", 0.3564, 0.4052, 0.812], ["O", "2i", 0.0665, 0.6669, 0.027], ["O", "2i", 0.3905, 0.4513, 0.1492], ["O", "2i", 0.3877, 0.7959, 0.0473], ["N", "2i", 0.2052, 0.7656, 0.9942]], "relaxed_in": "r²SCAN+rVV10", "starting_structure": "a measured one from the Crystallography Open Database"}, "values": {"refractive_index_at_long_wavelengths": 1.95, "electronic_permittivity": 3.81, "refractive_index_at_589_nm": 2.09, "refractive_index_at_589_nm_by_polarisation": {"at 46° from a": 1.54, "at 39° from b": 1.89, "at 44° from c": 2.67}, "birefringence_at_long_wavelengths": 0.918, "birefringence_at_589_nm": 1.129, "abbe_number": null, "onset_of_direct_absorption_at_1_per_μm_eV": 2.53, "onset_above_band_gap_eV": 0.05, "onset_of_direct_absorption_at_10_per_μm_eV": 3.77, "direct_absorption_at_589_nm_per_μm": 0, "efficiency_of_an_ideal_solar_cell_0.5_μm_thick_by_direct_absorption_percent": 11.0}, "ground_state": {"method": "r²SCAN+rVV10", "program": "dft", "energy_above_hull_meV_per_atom": 474, "magnetic_order": "none"}, "notes_on_the_results": {"notes": ["Every transition is moved up by 0.80 eV, which makes the least direct gap 2.48 eV, as in HSE06. That is also its band gap.", "The transition across r²SCAN+rVV10's least direct gap, at the zone-boundary point k = (0.5, 0.5, 0.5), is forbidden or nearly so: its Kane energy 2|p|²/m is under 0.01 eV. The first transition at that point whose mean Kane energy is 1 eV or more lies 1.28 eV higher.", "Some polarisation reaches 1 per μm at 2.51 eV, and at 3.92 eV all of them do, a spread of 1.41 eV. The first polarisation lies at 41° from b and the last at 55° from a, 86° apart.", "Up to 9 eV, the mean ε₂, smoothed by 0.1 eV, has peaks of 0.53 at 2.7 eV, 8.2 at 4.3 eV, 6.6 at 5.4 eV and 0.93 at 7.8 eV.", "The mean index rises by 0.2532 from 656 to 486 nm, for an Abbe number of 4.3, which doesn't count, since the crystal absorbs at or near those wavelengths.", "Sunlight (AM1.5G) offers 6.5 mA/cm² above the band gap of 2.48 eV, of which a film 500 nm thick on a mirror, with no reflection at its front, absorbs 5.5. With only the radiative loss of a perfect absorber with that gap, a film's efficiency would be 11.0%.", "The remaining notes are on the crystal's structure and ground state.", "Its volume ends 9% smaller than in the measured structure from which it began. The calculation leaves out thermal and zero-point expansion.", "In our tests on crystals of molecules, so narrow a gap in r²SCAN+rVV10 was typically 25 to 40% narrower than HSE06's, which may itself be too narrow."]}, "run_times": {"this_property": ["HSE06 single point with band energies (50 atoms, 20 k-points, bands at 6 k-points): 30 s on 32 vCPUs (Intel Xeon).", "r²SCAN+rVV10 single point with independent-particle optics (50 atoms, 40 k-points, 20-point k-mesh for the optics, 200 bands, k·p interpolation between the k-points): 50 s on 16 vCPUs (Intel Xeon).", "r²SCAN+rVV10 single point with independent-particle optics (50 atoms, 40 k-points, 1 k-point for the optics, 65 empty bands): 42 s on 16 vCPUs (Intel Xeon).", "Together these used 41 vCPU-minutes."]}}